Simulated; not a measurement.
{"formula": "Sc2MnZnC", "space_group": "P4/mmm", "property": "orbital make-up of the electronic states", "method": {"name": "r²SCAN, with Löwdin's projections of the states", "program": "our DFT code", "known_error": "In our tests on 61 crystals, our DFT code and VASP agreed within 0.05 eV on a centre and 1 point on a share nine times in ten, but another choice of orbitals often changes a share by 10 to 60% of itself, and typically moves a centre by 0.1 eV, or by 0.3 for an early metal's d and 0.7 for a metal's p."}, "notes": ["Our DFT code projects the states on free atoms' orbitals, made orthogonal by Löwdin's method, and our own script averages over energy, so counts and shares are approximate.", "A shell's centre is the mean energy of the middle 80% of its filled states, over all its element's atoms, and its marks are the means around their 10% and 90% points. Its count includes its share of the bonds, so a formally empty shell has one too.", "In our tests against measurement (in arXiv:1505.05245 and arXiv:2007.11150), r²SCAN put the d states of Zn and Cd 1.6 to 3.2 eV too high.", "Energies are from the Fermi level, and states are counted down to −12 eV, or −17 for Sc 3d, Zn 3d and C 2p. A shell may have gaps between its marks, so its centre is a mean and needn't be a level. Weight in a distant band can pull a mark far out, and the centre too.", "Densities of states are of both spins, and are converged to about 5%, except beside narrow peaks and in dips. Those at the Fermi level are averaged over about 0.1 eV, so beside a steep edge they take in its tail.", "The rest of the states lies in shells that aren't named, such as most elements' outer s, or in no orbital, as between the atoms. Most metals' empty p shells aren't projected on, so their neighbours' counts and shares take in part of that weight.", "The d shell of Sc is wide enough to take in part of the neighbours' states, so its weight in the filled states and at the Fermi level can be too high.", "The remaining notes are on the crystal's structure and ground state.", "r²SCAN can give a metal moments that are too large, or that the real one lacks, and can choose the wrong order."], "structure": {"cell": {"a": 4.517, "c": 3.896}, "sites": [["Sc", "2e", 0, 0.5, 0.5], ["Mn", "1a", 0, 0, 0], ["Zn", "1c", 0.5, 0.5, 0], ["C", "1b", 0, 0, 0.5]], "relaxed_in": "r²SCAN", "starting_structure": "a calculated one from the Open Quantum Materials Database"}, "values": {"filled_shells": {"Sc 3d": {"electrons_per_atom": 2.0, "centre_eV": -2.01, "lower_mark_eV": -6.0, "upper_mark_eV": -0.4}, "Mn 3d": {"electrons_per_atom": 5.6, "centre_eV": -2.95, "lower_mark_eV": -4.6, "upper_mark_eV": -1.2}, "Zn 3d": {"electrons_per_atom": 9.9, "centre_eV": -7.05, "lower_mark_eV": -7.1, "upper_mark_eV": -7.0}, "C 2p": {"electrons_per_atom": 3.6, "centre_eV": -3.24, "lower_mark_eV": -5.2, "upper_mark_eV": -1.4}}, "states_at_the_fermi_level_per_eV_per_atom": 0.51, "mean_states_per_eV_per_atom_in_ranges_from_the_fermi_level": {"−1.5 to 0 eV": 0.57, "−0.3 to 0 eV": 0.42, "0 to 0.3 eV": 0.51, "0 to 1.5 eV": 0.58}, "shares_at_the_fermi_level_percent": {"Sc 3d": 57, "Mn 3d": 19, "C 2p": 3, "Zn 3d": 1, "the rest": 20}, "states_at_the_fermi_level_per_eV_per_atom_of_its_element": {"Sc 3d": 0.72, "Mn 3d": 0.49, "Zn 3d": 0.016, "C 2p": 0.082}}, "ground_state": {"method": "r²SCAN", "program": "our DFT code", "energy_above_hull_meV_per_atom": 0, "magnetic_order": "antiferromagnetic"}, "notes_on_the_results": {"notes": ["Within 1.5 eV of the Fermi level the density of states, per eV and atom and averaged over about 0.1 eV, is highest (1.02) at +1.40 eV. Within 1.5 eV of the Fermi level it is lowest (0.27) at −0.40 eV."]}, "run_times": {"this_property": ["Our DFT code, r²SCAN single point with density of states (10 atoms, 320 k-points, 2,025-point k-mesh for the density of states, spin-polarised): 19 s on 16 vCPUs (AMD EPYC)."]}}